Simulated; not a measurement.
{"formula": "CuSO4", "space_group": "P-1", "property": "altermagnetism and spin splitting", "method": {"name": "r²SCAN+U (U = 3 eV on Cu)", "program": "dft", "known_error": "Its classing of a given order agreed with a second analysis for all 137 antiferromagnets in our tests, so it is as sure as the calculated order and structure."}, "notes": ["The remaining notes are on the crystal's structure and ground state.", "In our tests on ten oxides and oxychlorides of divalent Cu, the gap in r²SCAN with a U missed measured ones by 0.4 eV on average, and was from 1.0 too narrow to 0.4 too wide.", "r²SCAN+U can choose the wrong magnetic order, or give one to a crystal that really has none."], "structure": {"cell": {"a": 4.64, "b": 4.785, "c": 7.426, "alpha": 69.74, "beta": 84.9, "gamma": 74.58}, "sites": [["Cu", "1a", 0, 0, 0], ["Cu", "1h", 0.5, 0.5, 0.5], ["S", "2i", 0.0874, 0.3398, 0.267], ["O", "2i", 0.1591, 0.0478, 0.2224], ["O", "2i", 0.1936, 0.5734, 0.1057], ["O", "2i", 0.2385, 0.5529, 0.7111], ["O", "2i", 0.2462, 0.273, 0.4464]], "relaxed_in": "r²SCAN+U (U = 3 eV on Cu)", "starting_structure": "a calculated one from the Alexandria database"}, "values": {"is_altermagnet": false, "largest_spin_moment_within_a_sphere_μB": 0.75}, "measured": ["Measured on CuSO4 (CuSO4 type, Pnma): ordered moment 0.8 μB (for Cu, neutron diffraction).", "Measured on CuSO4 (Pnma): ordered moment 0.83 μB (for Cu, 4.2 K).", "Measured on CuSO4 (Pnma): ordered moment 1 μB (for Cu, roughly, by neutron diffraction)."], "ground_state": {"method": "r²SCAN+U", "program": "dft", "energy_above_hull_meV_per_atom": 25, "magnetic_order": "antiferromagnetic"}, "notes_on_the_results": {"notes": ["In the calculated order, spins are opposed in all of the Cu1–Cu2 pairs at 4.16 Å and in none at 4.49 Å. An element's sites are numbered as they come in the structure. The real crystal's pattern can be another.", "It isn't an altermagnet, since a translation takes one spin's atoms to the other's, which makes the two spins' bands the same at every k-point. None of the orders that were searched is one.", "The remaining notes are on the crystal's structure and ground state.", "The crystal lies 25 meV per atom above another structure of this formula, a measured one (COD 9009830) in space group Pnma."]}}